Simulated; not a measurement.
{"material": "amorphous Ta₅₆W₂₅Ge₁₉ oxide", "family": "optical oxide films and glasses", "design": {"base": "Ta", "second": "Ge", "second_percent": 19, "third": "W", "third_percent": 25, "fourth": null, "fourth_percent": 0}, "nominal_atomic_percent": {"Ge": 5.38, "O": 71.67, "Ta": 15.86, "W": 7.08}, "method": "One cell of this glass, which learned potentials quenched from the melt and DFT then relaxed. One cell's values scatter about the glass's. Springs kept the hot anions from pairing. So fast a quench leaves more disorder than a real glass has, and the composition may really crystallise or unmix. VASP then calculated the cells in r²SCAN+rVV10 at one k-point, without spin. A learned potential proposes how the ions follow a strain or a field, and directions in which it slides are pinned. That can leave one cell's modulus a fifth too high. The moduli are Voigt's averages, an upper bound. Neighbours are counted within 1.32 times the cation's usual distance to its three nearest anions, and their means are over the cations. The mean bond length averages each kind of bond's median. The formation energy is from the elements' crystals and molecules, with no correction. The electrons' responses are plain r²SCAN's. The spectrum is of independent electrons on a finer mesh, with the empty bands raised by HSE06's shift. Tauc's line is fitted where α is 30,000 to 200,000 per cm, and no gap is given where it ends well below the cells' lowest transitions. The index is at 633 nm, from ε∞ in a finite field, with that spectrum's dispersion.", "check_against_measurements": {"summary": "Against measurements on dense films and bulk glasses of oxides and oxynitrides, this method's mean error, and its root-mean-square error in a change, were: density 1% low and 5% (45 cases); Young's modulus 18% low and 21% (29 cases); index 1% high and 3% (34 cases); dielectric constant κ 3% low and 37% (76 cases); Tauc gap 13% low and 23% (31 cases, and 1 with no value). Over amorphous materials of all sorts, they were 1% high and 2% for 50 bond lengths, and 1% high and 13% for 53 coordination numbers. No formation energy or thermal conductivity was compared.", "properties": {"density": {"bar": "met", "least_change_taken_as_resolved": "12%"}, "Young's modulus": {"bar": "missed, with an error in a change of 21% (23% among films), against a bar of 11% and 64% for predicting no change", "least_change_taken_as_resolved": "26%"}, "refractive index": {"bar": "missed, with an error in a change of 4.1% among films, against a bar of 3.5% and 19% for predicting no change", "least_change_taken_as_resolved": "7%"}, "dielectric constant κ": {"bar": "missed, with an error in a change of 37% (45% among films), against a bar of 15% and 90% for predicting no change", "least_change_taken_as_resolved": "57%"}, "Tauc gap": {"bar": "missed, with an error in a change of 23%, against a bar of 9% and 39% for predicting no change", "least_change_taken_as_resolved": "26%"}, "mean bond length": {"bar": "missed, with an error in a change of 2.7% among films, against a bar of 2% and 22% for predicting no change", "least_change_taken_as_resolved": "4%"}, "mean coordination number": {"bar": "missed, with an error in a change of 13% (15% among films), against a bar of 10% and 69% for predicting no change", "least_change_taken_as_resolved": "17%"}}}, "atoms_in_the_cell": {"Ge": 5, "O": 71, "Ta": 16, "W": 7}, "density_g_per_cm3": 6.836, "youngs_modulus_gpa": 85.485, "mean_coordination": 5.393, "mean_bond_length_angstrom": 1.906, "formation_energy_ev_per_atom": -2.603, "bulk_modulus_gpa": 60.629, "shear_modulus_gpa": 33.788, "failures": [], "structure_from_the_learned_potential": {"cubic_cell_side_angstrom": 11.286, "positions_angstrom": {"Ge": [[5.585, 9.023, 1.879], [10.93, 3.636, 8.895], [2.874, 10.385, 10.234], [8.574, 8.026, 7.977], [0.063, 6.74, 8.912]], "O": [[1.818, 4.003, 3.547], [6.632, 1.66, 3.314], [10.129, 3.735, 7.278], [4.225, 8.277, 0.929], [4.173, 2.69, 4.353], [7.402, 6.782, 7.808], [7.233, 9.738, 2.804], [4.304, 2.391, 8.252], [0.717, 7.164, 5.184], [11.282, 1.831, 5.413], [4.546, 6.934, 6.506], [3.75, 6.816, 9.106], [1.353, 3.489, 8.699], [4.61, 10.017, 10.16], [3.863, 10.944, 7.225], [5.782, 2.995, 10.382], [2.49, 8.76, 6.441], [3.942, 4.442, 2.253], [9.381, 3.593, 2.165], [6.406, 2.812, 6.512], [3.037, 7.285, 4.047], [2.243, 6.289, 0.24], [10.293, 2.31, 9.806], [1.39, 6.447, 7.801], [5.87, 7.57, 10.013], [0.259, 7.568, 10.425], [8.104, 1.854, 0.395], [5.79, 4.92, 8.394], [1.746, 0.94, 8.083], [11.243, 10.24, 6.901], [9.83, 9.388, 2.186], [8.037, 10.945, 4.925], [3.169, 3.323, 10.762], [4.653, 1.903, 1.561], [8.119, 8.863, 9.444], [10.363, 10.827, 4.497], [2.83, 5.101, 5.612], [7.79, 2.299, 8.889], [0.38, 11.212, 1.945], [2.103, 9.674, 8.87], [8.556, 9.205, 6.678], [8.4, 2.792, 4.503], [1.872, 0.145, 5.446], [0.631, 8.095, 1.584], [6.657, 9.275, 0.476], [5.75, 7.596, 2.892], [1.285, 9.608, 3.691], [10.689, 5.223, 9.567], [7.16, 6.977, 5.15], [5.334, 0.433, 4.959], [5.286, 9.006, 5.154], [5.831, 9.022, 7.985], [0.387, 4.435, 0.902], [5.092, 5.398, 4.402], [10.047, 10.914, 10.96], [7.136, 11.183, 9.928], [2.899, 0.82, 10.448], [0.259, 2.093, 2.983], [5.011, 5.432, 0.137], [0.466, 6.059, 2.717], [6.754, 0.242, 6.99], [8.895, 0.763, 2.45], [6.639, 3.712, 1.62], [4.796, 10.489, 2.412], [10.204, 7.486, 7.862], [10.499, 4.275, 4.514], [9.803, 6.403, 0.745], [8.898, 1.452, 6.36], [2.683, 0.789, 3.154], [9.363, 0.026, 8.354], [1.765, 9.857, 0.165]], "Ta": [[4.678, 3.547, 0.538], [0.916, 0.354, 3.849], [1.335, 7.778, 3.5], [2.32, 6.893, 6.228], [0.088, 3.914, 2.727], [3.921, 6.843, 11.022], [5.507, 6.835, 8.232], [1.868, 10.498, 7.129], [2.679, 2.19, 9.152], [11.254, 9.934, 0.78], [4.542, 0.903, 3.143], [8.886, 0.977, 9.885], [5.406, 10.32, 6.543], [6.103, 3.079, 8.483], [9.504, 10.807, 6.475], [7.044, 1.479, 5.363]], "W": [[0.22, 6.347, 0.762], [3.571, 4.305, 4.025], [9.965, 2.946, 5.631], [7.911, 2.575, 2.028], [6.418, 9.51, 9.979], [8.788, 10.481, 3.198], [5.554, 7.189, 4.676]]}}, "structure_relaxed_by_dft": {"cubic_cell_side_angstrom": 11.134, "positions_angstrom": {"Ge": [[5.447, 8.841, 1.738], [10.7, 3.778, 8.896], [2.783, 10.246, 10.085], [8.54, 7.966, 7.816], [0.053, 6.858, 9.014]], "O": [[1.785, 3.891, 3.718], [6.497, 1.614, 3.199], [9.719, 4.027, 7.394], [4.075, 8.105, 0.779], [4.173, 2.629, 4.26], [7.477, 6.634, 7.584], [7.062, 9.703, 2.712], [4.171, 2.324, 8.098], [1.039, 6.845, 5.317], [0.043, 2.242, 5.905], [4.692, 6.809, 6.3], [3.658, 6.766, 8.563], [1.226, 3.473, 8.511], [4.529, 9.878, 9.944], [3.824, 10.756, 7.125], [5.656, 2.966, 10.23], [2.577, 8.577, 6.378], [3.801, 4.391, 2.217], [9.3, 3.574, 2.094], [6.279, 2.865, 6.348], [3.242, 6.963, 3.726], [1.955, 6.33, 10.919], [10.136, 2.396, 9.791], [1.319, 6.305, 7.974], [5.704, 7.413, 9.797], [10.994, 7.776, 10.5], [7.944, 1.842, 0.383], [5.773, 4.821, 8.264], [1.642, 0.837, 8.023], [11.074, 10.001, 6.779], [9.611, 9.156, 2.079], [7.906, 10.846, 4.835], [3.011, 3.3, 10.611], [4.594, 1.856, 1.446], [8.038, 8.704, 9.321], [10.235, 10.693, 4.43], [2.994, 5.002, 5.724], [7.699, 2.282, 8.748], [0.35, 10.881, 1.884], [2.02, 9.423, 8.765], [8.405, 9.124, 6.521], [8.264, 2.761, 4.337], [1.769, 0.221, 5.391], [0.68, 7.885, 1.701], [6.575, 9.092, 0.397], [5.796, 7.404, 2.66], [1.424, 9.345, 3.75], [10.61, 5.323, 9.758], [7.24, 6.887, 4.917], [5.236, 0.381, 4.83], [5.293, 8.849, 4.954], [5.858, 8.889, 7.813], [0.485, 4.308, 1.033], [5.207, 5.223, 4.291], [9.885, 10.737, 10.792], [7.028, 11.07, 9.758], [2.825, 0.821, 10.339], [0.149, 1.963, 3.22], [4.704, 5.414, 11.117], [0.482, 5.89, 2.801], [6.629, 0.31, 6.899], [8.809, 0.767, 2.371], [6.533, 3.757, 1.605], [4.613, 10.269, 2.287], [10.175, 7.465, 7.76], [10.265, 4.365, 4.52], [9.613, 6.233, 0.954], [8.75, 1.533, 6.262], [2.632, 0.811, 3.017], [9.29, 0.085, 8.232], [1.76, 9.645, 0.2]], "Ta": [[4.54, 3.534, 0.521], [0.952, 0.17, 3.68], [1.492, 7.486, 3.606], [2.539, 6.704, 6.593], [0.062, 3.797, 2.861], [3.724, 6.836, 10.576], [5.616, 6.696, 8.012], [1.829, 10.32, 7.004], [2.554, 2.18, 9.018], [11.047, 9.572, 0.668], [4.483, 0.855, 3.022], [8.806, 0.998, 9.817], [5.354, 10.18, 6.36], [6.004, 2.961, 8.332], [9.38, 10.728, 6.372], [6.929, 1.522, 5.217]], "W": [[0.179, 6.193, 0.862], [3.567, 4.266, 4.034], [9.731, 3.128, 5.758], [7.793, 2.598, 2.027], [6.334, 9.408, 9.757], [8.662, 10.33, 3.112], [5.61, 7.041, 4.466]]}}, "run_times": ["melt and quench on the learned potential PET-MAD-S 1.6, 5 runs (99 to 102 atoms): 8,403 to 9,998 s each on 4 vCPUs (AMD EPYC).", "r²SCAN+rVV10 relaxation in VASP, 6 runs (99 to 102 atoms): 1,021 to 2,300 s each on 16 vCPUs (AMD EPYC).", "r²SCAN response to a field in VASP, 4 runs (99 to 102 atoms): 1,835 to 3,441 s each on 16 vCPUs (AMD EPYC, Intel Xeon).", "r²SCAN response to a field in VASP (again, by damped steps, as the Born charges had missed their sum rule) (99 atoms): 3,712 s on 16 vCPUs (AMD EPYC).", "r²SCAN+rVV10 force constants in VASP, 4 runs (99 to 102 atoms): 990 to 2,178 s each on 16 vCPUs (AMD EPYC, Intel Xeon).", "r²SCAN+rVV10 elastic constants in VASP, 6 runs (99 to 102 atoms): 1,850 to 2,971 s each on 16 vCPUs (AMD EPYC, Intel Xeon).", "HSE06 levels in VASP, 4 runs (99 to 102 atoms): 223 to 545 s each on 16 vCPUs (AMD EPYC, Intel Xeon).", "r²SCAN optical spectrum in VASP, 4 runs (99 to 102 atoms): 532 to 1,322 s each on 16 vCPUs (AMD EPYC, Intel Xeon).", "melt and quench on the learned potential PET-MAD-S 1.6 (with VASP's single points, to correct its pressure) (102 atoms): 10,671 s on 4 vCPUs (AMD EPYC)."]}